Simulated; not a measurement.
{"formula": "WSb2O6", "space_group": "P-1", "property": "point defect", "of": {"defect": "O vacancy", "site": ["O", "2i", 0.3079, 0.1173, 0.4354]}, "method": {"name": "HSE06 supercell at one k-point, with the atoms held where r²SCAN left them after a search in PBEsol, and corrected for its size", "program": "VASP 6.6.1, with our DFT code for the band gap and the permittivities, and pydefect 0.10.1 for the correction", "known_error": "Seven anion vacancies' levels were 0.5 eV from measured ones on average."}, "notes": ["In such a compound of W, HSE06's gap may be too wide as well as too narrow, and the levels' depths err with it.", "The remaining notes are on the crystal's structure and ground state.", "The gap in r²SCAN is typically 20 to 30% too narrow, by our tests."], "caution": "Some of these results are doubtful; see the notes after them.", "values": {"host_band_gap_eV": 2.44, "stable_charges": [2, 0], "further_charges_may_be_stable": true, "transition_levels": [{"charges": "+2/0", "above_valence_band_eV": 2.09, "below_conduction_band_eV": 0.35}]}, "structure": {"cell": {"a": 7.471, "b": 7.501, "c": 10.252, "alpha": 70.81, "beta": 71.17, "gamma": 83.31}, "sites": [["W", "2i", 0.2277, 0.2714, 0.0107], ["W", "2i", 0.2681, 0.7734, -0.0002], ["Sb", "2i", 0.0683, 0.1255, 0.671], ["Sb", "2i", 0.1279, 0.5683, 0.6682], ["Sb", "2i", 0.3787, 0.9235, 0.3335], ["Sb", "2i", 0.425, 0.374, 0.3319], ["O", "2i", 0.0246, 0.7439, 0.9432], ["O", "2i", 0.0895, 0.7337, 0.1866], ["O", "2i", 0.1241, 0.8023, 0.434], ["O", "2i", 0.1942, 0.3774, 0.5635], ["O", "2i", 0.2424, 0.0895, 0.1852], ["O", "2i", 0.2504, 0.4747, 0.0599], ["O", "2i", 0.2453, 0.0253, 0.9435], ["O", "2i", 0.2659, 0.4031, 0.813], ["O", "2i", 0.3079, 0.1173, 0.4354], ["O", "2i", 0.3833, 0.69, 0.5626], ["O", "2i", 0.4011, 0.7576, 0.8147], ["O", "2i", 0.4749, 0.7541, 0.0577]], "relaxed_in": "r²SCAN", "starting_structure": "a calculated one from the Materials Cloud three-dimensional crystals database, as copied in the data set Massive Atomic Diversity"}, "ground_state": {"method": "r²SCAN", "program": "our DFT code", "energy_above_hull_meV_per_atom": 0, "magnetic_order": "none"}, "notes_on_the_results": {"notes": ["Charges from +2 to 0 were calculated, in a supercell of 72 atoms whose images lie 10.0 Å apart. There, at one mean-value k-point, away from Γ, VASP relaxed nine defect structures with PBEsol, and then, with r²SCAN, the best at each charge that the defect held. A relaxation stops, often at its first step in the second functional, once it is predicted to gain under 4 meV more in the first or 8 meV in the second, and that gain is counted. One that runs out of steps may have up to 50 meV left. The size correction (after Kumagai and Oba) uses a static permittivity of 19 to 76 by axis. Of three sites it is on the one that is lowest at a charge of +2, by 0.18 and 0.55 eV in PBEsol. Its other charges were started only there, and on another site its levels may differ. Of the twelve sites that O has, only three were calculated.", "VASP then ran HSE06 on three of the defect's structures and on the perfect cell, with the atoms held. Those are the states that were stable in r²SCAN or might become so, and the hybrid hasn't tested any other charge. The valence-band top is the perfect cell's highest level, moved by r²SCAN's step from its k-point to the true top, and the gap of 2.4 eV is HSE06's by our DFT code. These values leave out spin–orbit coupling, which narrows the ground state's gap by 0.02 eV.", "As the Fermi level rises through the gap, the defect's charge goes from +2 to 0. (+2/0) lies 2.09 eV above the valence-band top and 0.35 eV below the conduction-band bottom. It takes more than one electron at once (negative U), and there the charge +1 lies 0.12 eV higher. No negative state was found to be stable in the gap.", "Counting from the valence-band top, the study from r²SCAN's energies, in the same gap, has (+2/0) at 1.98 eV.", "At a charge of +2, its 2 nearest Sb (at first 2.00 Å away) move by 0.6 to 0.8 Å outwards. At a charge of 0, its 2 nearest Sb (at first 2.00 Å away) move about 0.2 Å inwards.", "No run was made at a negative charge, since the search stops where PBEsol shows no level of the defect's own for more electrons, so such a state isn't ruled out."]}, "run_times": {"this_property": ["Our DFT code, r²SCAN single point (36 atoms, 18 k-points): 23 s on 4 vCPUs (Intel Xeon 6975P-C).", "Our DFT code, HSE06 single point (36 atoms, 18 k-points): 93 s on 32 vCPUs (AMD EPYC).", "Our DFT code, r²SCAN single point with band energies (36 atoms, 45 k-points, bands at 4 k-points): 56 s on 4 vCPUs (Intel Xeon 6975P-C).", "Our DFT code, r²SCAN DFPT Γ-point phonons, permittivity and Born charges with their ground state (36 atoms, 40 k-points, further k-points of its own for the field's response): 6.6 min on 16 vCPUs (AMD EPYC).", "Our DFT code, r²SCAN DFPT Γ-point phonons with their ground state (36 atoms, 140 k-points): 23 min on 16 vCPUs (AMD EPYC).", "pydefect, finite-size charge corrections, 11 runs: 2 to 3 s each on 4 vCPUs (AMD EPYC), summing to 27 s.", "Its runs, timed or not, include those on the perfect crystal, and the semilocal search for the defect's structures."]}}